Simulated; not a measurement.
{"formula": "Sr4RuO6", "space_group": "R-3c", "property": "surface energy and band edges", "of": {"face": "(0 1 -1 2)", "termination": "half a plane of Sr, with O at 0.71 Å beneath it as cut"}, "method": {"name": "r²SCAN on a slab, with HSE06 for the band edges that are marked so", "program": "dft"}, "notes": ["Those differ slightly, which adds to the error of any difference between the runs, and can by itself fail a check.", "The cut leaves half of one plane on each side, and a face that ends in a whole plane can have very different values.", "The cut breaks 26.7 Sr–O (2.45 to 2.81 Å) bonds per nm², for the two new faces together.", "The slab is bare and stoichiometric. A learned potential (PET-OMat) chose its cut and starting positions, from which r²SCAN relaxed it, with its middle held.", "The remaining notes are on the crystal's structure and ground state.", "r²SCAN can choose the wrong magnetic order, or give one to a crystal that really has none."], "caution": "Some of these results are doubtful; see the notes after them.", "structure": {"cell": {"a": 9.791, "c": 11.758}, "sites": [["Sr", "6a", 0, 0, 0.25], ["Sr", "18e", 0.3639, 0, 0.25], ["Ru", "6b", 0, 0, 0], ["O", "36f", 0.0275, 0.1842, 0.4018]], "relaxed_in": "r²SCAN", "starting_structure": "a calculated one from the Alexandria database", "slab": {"atoms": 110, "thickness_A": 24.2, "surface_cell": {"a": 6.88, "b": 9.79, "gamma": 90.0}}}, "values": {"surface_energy_J_per_m2": null, "ionisation_energy_eV": null, "electron_affinity_eV": null}, "ground_state": {"method": "r²SCAN", "program": "dft", "energy_above_hull_meV_per_atom": 0, "magnetic_order": "antiferromagnetic"}, "notes_on_the_results": {"notes": ["The slab, or the cell that it's set against, may not have kept the crystal's state of spins and orbitals, since the slab has under a quarter of that cell's gap. So its figures are unreliable, and none is given as a value.", "The remaining notes are on the crystal's structure and ground state.", "Without a U, the gap in r²SCAN of a compound with moments on an open d shell can be several times too narrow.", "The ground state leaves out spin–orbit coupling, which is strong on Ru, and can change or remove the moments, and with them the order and any gap."], "on_the_method": {"known_error": "None applies, since it gives no value."}}, "run_times": {"this_property": ["The learned potential PET-OMat, first guess at the structure, which DFT may not use (22 atoms): 10 s on 4 vCPUs (AMD EPYC).", "The learned potential PET-OMat, screening and relaxations of candidate slabs, 4 runs: from 61 s (at most 96 atoms, 1 face) to 3.4 min (at most 96 atoms, 10 faces) on 16 vCPUs, summing to 8.1 min.", "r²SCAN relaxation in a fixed cell, 9 runs (spin-polarised, cell with vacuum): from 1.7 min (66 atoms, 12 k-points, 5 steps) to 9.6 min (110 atoms, 12 k-points, 7 steps) on 16 vCPUs (AMD EPYC), summing to 41 min.", "r²SCAN single point, 15 runs (spin-polarised): from 13 s (22 atoms, 5×5×5 k-mesh) to 8.3 min (110 atoms, 15 k-points, cell with vacuum) on 16 vCPUs (AMD EPYC), summing to 39 min.", "r²SCAN single point with band energies, 4 runs (spin-polarised): from 9 s (22 atoms, 54 k-points, bands at 1 k-point) to 11 min (110 atoms, 15 k-points, bands at 17 k-points, cell with vacuum) on 16 vCPUs (AMD EPYC), summing to 21 min.", "r²SCAN single point with band energies (22 atoms, 3×3×3 k-mesh, bands at 1 k-point, spin-polarised): 13 s on 4 vCPUs (AMD EPYC).", "HSE06 single point (22 atoms, 3×3×3 k-mesh, spin-polarised): 35 s on 16 vCPUs (AMD EPYC).", "HSE06 single point, unfinished (66 atoms, 6 k-points, spin-polarised, cell with vacuum): 5.2 h on 16 vCPUs (AMD EPYC).", "HSE06 single point (44 atoms, 9 k-points, spin-polarised, cell with vacuum): 44 min on 16 vCPUs (AMD EPYC).", "HSE06 single point, 2 runs (66 atoms, spin-polarised, cell with vacuum): 69 min (6 k-points) and 3.1 h (9 k-points) on 32 vCPUs (AMD EPYC).", "r²SCAN single point, 2 runs (spin-polarised, cell with vacuum): 7.3 min (66 atoms, 9 k-points) and 45 min (110 atoms, 15 k-points) on 16 vCPUs (AMD EPYC).", "r²SCAN single point, 2 runs (48 k-points, spin-polarised, cell with vacuum): 75 min (110 atoms) and 80 min (66 atoms) on 32 vCPUs.", "r²SCAN single point, with its SCF unconverged (110 atoms, 48 k-points, spin-polarised, cell with vacuum): 4.1 h on 32 vCPUs (AMD EPYC).", "r²SCAN single point, with its SCF unconverged (66 atoms, 48 k-points, spin-polarised, cell with vacuum): 86 min on 16 vCPUs (AMD EPYC).", "r²SCAN single point, out of memory (110 atoms, 48 k-points, spin-polarised, cell with vacuum): 2 s on 32 vCPUs (AMD EPYC).", "r²SCAN single point, unfinished (110 atoms, 48 k-points, spin-polarised, cell with vacuum): 5.0 h on 32 vCPUs (AMD EPYC).", "r²SCAN single point with band energies (110 atoms, 48 k-points, bands at 17 k-points, spin-polarised, cell with vacuum): 88 min on 32 vCPUs (AMD EPYC).", "Together these used 721 vCPU-hours.", "These runs were for 5 cuts of its faces together."]}}